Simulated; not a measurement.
{"step": "H2O* → OH* + H*", "face": "η₂-CuAl(001)", "about": "Part of a network of reactions for the thermal atomic layer deposition of CuAl on itself. The slab was cut from the crystal at rev-vdW-DF2's lattice (a = 12.064, b = 4.085, c = 6.914 Å), and is 11.3 Å thick, with its lowest 70% of atoms held and Al and Cu outermost. That cell is monoclinic, with β = 124.9°. In rev-vdW-DF2 it had the lowest surface energy of 43 endings of 6 low-index faces that aren't polar, each in its smallest cell, at chemical potentials midway between those of the film's equilibria with its two neighbouring solids. In rev-vdW-DF2's tests of this slab with Cl, CO and an adatom, a finer k-mesh than the energies' moved an energy of adsorption by up to 0.02 eV (1.6%), a wider cell (where the site was the same) by 0.01 eV (1.1%), and more held layers by 0.05 eV (3.6%), where the percentages are of those energies' mean size. The film is taken to be this form of the crystal, though it may grow in another, or be amorphous.", "method": "Plane-wave PAW DFT in our DFT code. rev-vdW-DF2 made the structures and vibrations, from starts that learned potentials proposed, and r²SCAN+rVV10, optB88-vdW and RPBE are single points on those structures. optB88-vdW is close kin to rev-vdW-DF2, so their agreement shows little, and RPBE has no dispersion, so it binds large fragments too weakly. A star marks what is adsorbed. Each fragment is alone in its cell on a clean face, where a film that grows is crowded and rough. Energies are electronic, with no zero-point energy unless they say so. The slab is Al60Cu55, with its lowest 80 atoms held, in a cell of 1.23 nm² by 27.5 Å, with a dipole correction. Its k-mesh is 2×2 shifted for structures and 3×3 shifted for energies, which are extrapolated from a Gaussian smearing of 0.2 eV. Each energy had a search for lower electronic states. rev-vdW-DF2's also tested for a magnet, and the other methods have spin only where it found one. Wavenumbers are with the slab held still, so by the reduced mass the stretch of a bond to one of its atoms is too low, by up to about half where that atom is much the lighter. Reactants and products are each at their lowest found, and apart, from runs that aren't among those timed here. Free molecules and solids were relaxed in rev-vdW-DF2 too, in cells and meshes of their own, and each method has one cutoff for them and the slab. Atoms count as bonded within 1.22 times the sum of their covalent radii plus 0.1 Å, and hollows of different stacking aren't told apart.", "search": "The learned potential PET-MAD began 18 scans and 40 guesses with the bonds half made, and refined the lowest, which it also tried at 24 other places. Another learned potential climbed from 32 copies of the lowest tops. DFT tried 4 of the lowest paths, and a lower one may exist. Moves between sites and conformers are taken to be faster than the step. One calculator jumped between all these structures, which is the likely cause of any warning on its trajectory's energy.", "known_errors": ["Against 15 barriers of small molecules on Ru, Rh, Ir and NiAl, derived from measurements (three are those of functionals that match molecular beams, one of them RPBE), the mean absolute error was 0.41 eV (46% of the mean size) in rev-vdW-DF2, 0.50 (55%) in r²SCAN+rVV10, 0.35 (39%) in optB88-vdW and 0.16 (18%) in RPBE. On average rev-vdW-DF2 put the 7 from the gas 0.56 eV (77%) too low, the 5 splittings on the surface 0.29 eV (31%) too low and the 3 recombinations 0.28 eV (22%) too high. In rev-vdW-DF2, 29 differences between them of over 0.2 eV (0.87 on average) were 58% off, and 86% had the right sign. So rev-vdW-DF2 missed our pass mark (0.2 eV and 25%, with differences under 50% off and 85% right in sign). RPBE met it. Trends between faces are barely tested. No measured case had a halogen, a precursor or a large ligand, or was on Mo or a silicide.", "A random 162 steps were searched again on PET-MAD alone, about three times as hard and from another seed. In rev-vdW-DF2 its top was over 0.1 eV lower (about 14% of a typical barrier) in 24, and that much higher in 11. Only 10 of the lower ones were converged saddles that lead to the products, and those were at most 0.5 eV lower.", "As a test of the program alone, VASP made r²SCAN+rVV10 single points on the same structures for 1099 steps of smaller fragments without spin. Its barriers differed from our DFT code's by a mean 0.004 eV (0.6% of their mean size), and by at most 0.03."], "outcome": "The top is a saddle that was converged on DFT's forces, with a negative curvature along its mode. DFT relaxations from its two sides gave the structures before and after it. Those could stop at 0.05 eV/Å, so either may be a shelf and no true minimum.", "top_above_the_reactants_eV": {"rev-vdW-DF2": 0.42, "r²SCAN+rVV10": 0.63, "optB88-vdW": 0.34, "RPBE": 0.52, "range": "0.29 eV, 61% of their mean size (0.29 eV without RPBE)"}, "top_above_the_free_molecule_eV": {"rev-vdW-DF2": -0.34, "r²SCAN+rVV10": -0.26, "optB88-vdW": -0.42, "RPBE": 0.1, "range": "0.52 eV, 186% of their mean size (0.16 eV without RPBE)", "signs": "differ, but only by RPBE's"}, "reaction_energy_eV": {"rev-vdW-DF2": -0.88, "r²SCAN+rVV10": -0.74, "optB88-vdW": -1.07, "RPBE": -0.77, "range": "0.33 eV, 38% of their mean size (0.33 eV without RPBE)", "signs": "agree"}, "rates": {"about": "By transition-state theory, at kT/h over the highest in free energy of the top and the two sides, with no tunnelling, diffusion or count of equivalent paths. Where two fragments meet, a constant is per site, and is to be multiplied by both coverages. The adsorbate's atoms vibrate harmonically on a rigid slab, with imaginary modes and those under 50 cm⁻¹ raised to that, which understates the entropy of what is loosely bound.", "°C": [200, 300, 400], "forward": {"rev-vdW-DF2_zero_point_change_to_the_top_eV": -0.18, "rev-vdW-DF2_prefactor_over_the_top_at_300_°C_per_s": "2.6e+12", "log10_rate_constant_per_s": {"rev-vdW-DF2": [9.9, 10.4, 10.7], "r²SCAN+rVV10": [7.7, 8.5, 9.1], "optB88-vdW": [10.7, 11.1, 11.3], "RPBE": [8.8, 9.5, 9.9], "range": [3.0, 2.6, 2.2], "range_without_RPBE": [3.0, 2.6, 2.2]}}, "backward": {"rev-vdW-DF2_zero_point_change_to_the_top_eV": -0.06, "rev-vdW-DF2_prefactor_over_the_top_at_300_°C_per_s": "8.6e+12", "log10_rate_constant_per_s": {"rev-vdW-DF2": [-0.4, 2.0, 3.7], "r²SCAN+rVV10": [-1.1, 1.4, 3.2], "optB88-vdW": [-1.5, 1.1, 2.9], "RPBE": [-0.2, 2.1, 3.7], "range": [1.3, 1.0, 0.8], "range_without_RPBE": [1.1, 0.9, 0.8]}}, "from_the_gas": {"about": "Of an ideal gas that is trapped at every collision, and then either leaves or takes this step, on 15 sites a nm².", "collisions_per_site_and_s_at_10_Pa": [19000.0, 17000.0, 16000.0], "log10_chance_per_collision": {"rev-vdW-DF2": [0.0, 0.0, -0.1], "r²SCAN+rVV10": [-0.1, -0.2, -0.4], "optB88-vdW": [0.0, 0.0, 0.0], "RPBE": [-2.9, -2.9, -2.8], "range": [2.9, 2.9, 2.8], "range_without_RPBE": [0.1, 0.2, 0.4]}}}, "in_rev-vdW-DF2": {"apart": {"H2O*": "O to 1 Al", "H*": "H to 1 Al", "OH*": "O to 2 Al"}, "along_the_path": {"before": {"eV_against_the_top_on_the_structures_mesh": -0.45, "parting_O1–H3_Å": 0.99, "bonded": "O to 1 Al"}, "top": {"eV_against_the_top_on_the_structures_mesh": 0.0, "parting_O1–H3_Å": 1.32, "bonded": "O to 1 Al; H to 1 Al"}, "after": {"eV_against_the_top_on_the_structures_mesh": -1.13, "parting_O1–H3_Å": 2.87, "bonded": "O to 1 Al; H to 1 Al"}}, "at_the_top": {"bonds_to_the_slab_Å": {"O1–Al(s)": [1.86], "H3–Al(s)": [1.92]}, "own_bonds_Å": {"O1–H2": 0.98}, "bader_charge_e": -0.79, "bader_charges_e": {"O1": -1.26, "H2": 0.56, "H3": -0.08}, "work_function_eV": {"clean": 4.09, "with_it": 4.04}, "largest_move_of_a_slab_atom_Å": 0.38, "wavenumbers_cm-1": "1325i 118 258 375 452 648 783 1081 3640", "structure_Å": "O1 0.00 0.00 1.79; H2 -0.11 0.67 2.49; H3 -1.22 -0.41 1.49; Al(s) 0.63 0.60 0.15; Al(s) -2.63 -0.92 0.29"}}, "notes": ["No barrier was sought between the gas and its adsorbed state."], "run_times": ["a search for a fragment's poses with the learned potential PET-MAD (118 atoms): 144 s on 16 vCPUs (AMD EPYC).", "a search for a step's saddles with the learned potential PET-MAD (118 atoms): 2,716 s on 16 vCPUs (Intel Xeon).", "rev-vdW-DF2 search for a saddle and its ends in our DFT code, with the learned potential PET-MAD choosing the steps, 2 runs (118 atoms): 1,501 to 2,220 s each on 16 vCPUs (Intel Xeon).", "rev-vdW-DF2 relaxation of a slab in our DFT code (115 atoms): 109 s on 16 vCPUs (Intel Xeon).", "rev-vdW-DF2 single point on a slab in our DFT code, with a search for lower electronic states, 3 runs (115 to 118 atoms): 61 to 696 s each on 16 vCPUs (AMD EPYC, Intel Xeon).", "r²SCAN+rVV10 single point on a slab in our DFT code, with a search for lower electronic states, 2 runs (115 to 118 atoms): 171 to 232 s each on 16 vCPUs (AMD EPYC).", "optB88-vdW single point on a slab in our DFT code, with a search for lower electronic states, 2 runs (115 to 118 atoms): 58 to 266 s each on 16 vCPUs (AMD EPYC, Intel Xeon).", "RPBE single point on a slab in our DFT code, with a search for lower electronic states, 2 runs (115 to 118 atoms): 43 to 62 s each on 16 vCPUs (AMD EPYC, Intel Xeon).", "searches for saddles and their ends with a learned potential, and not DFT (118 atoms): 17 s on one shared H100.", "rev-vdW-DF2 force constants of an adsorbate by finite differences in our DFT code (118 atoms): 783 s on 16 vCPUs (Intel Xeon)."]}